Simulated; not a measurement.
{"formula": "C16H17N3O4", "space_group": "P-1", "property": "point defect", "of": {"defect": "N vacancy", "site": ["N", "2i", 0.0491, 0.6122, 0.3716]}, "method": {"name": "r²SCAN+rVV10 supercell at one k-point, searched from several starting structures in PBEsol, corrected for its size, and set against HSE06's band edges", "program": "VASP 6.6.1, with our DFT code for the band edges and the permittivity, and pydefect 0.10.1 for the correction", "known_error": "Seven anion vacancies' levels were 0.6 eV from measured ones on average; formation energies were 0.5 eV off for Schottky and Frenkel pairs, nearly all in halides, and a like calculation of neutral oxygen vacancies was 0.8 eV off."}, "notes": ["Charges from +3 to −1 were calculated, in a supercell of 160 atoms whose images lie 10.9 Å apart. There, at one mean-value k-point, away from Γ, VASP relaxed 16 defect structures with PBEsol, and then, with r²SCAN+rVV10, the best at each charge that the defect held. A relaxation stops, often at its first step in the second functional, once it is predicted to gain under 4 meV more in the first or 8 meV in the second, and that gain is counted. One that runs out of steps may have up to 50 meV left. The size correction (after Kumagai and Oba) uses a static permittivity of 2.8 to 5.5 by axis. Of three sites it is on the one that is lowest at a charge of +1, by 1.69 and 1.91 eV in PBEsol. Its other charges were started only there, and on another site its levels may differ."], "caution": "Some of these results are doubtful; see the notes after them.", "values": {"stable_charges": null, "transition_levels": null, "formation_energy_with_fermi_level_at_valence_band_top_eV": null, "formation_energy_with_fermi_level_in_mid_gap_eV": null}, "structure": {"cell": {"a": 6.433, "b": 10.534, "c": 11.297, "alpha": 75.4, "beta": 85.52, "gamma": 75.97}, "sites": [["C", "2i", 0.0132, 0.2473, 0.4899], ["C", "2i", 0.0337, 0.4007, 0.1616], ["C", "2i", 0.0885, 0.3145, 0.5696], ["C", "2i", 0.0944, 0.0823, 0.3674], ["C", "2i", 0.0974, 0.746, 0.9798], ["C", "2i", 0.1161, 0.2192, 0.0563], ["C", "2i", 0.1223, 0.8887, 0.6577], ["C", "2i", 0.1196, 0.4701, 0.2389], ["C", "2i", 0.1609, 0.1511, 0.4412], ["C", "2i", 0.1796, 0.5669, 0.874], ["C", "2i", 0.1792, 0.2948, 0.1254], ["C", "2i", 0.2042, 0.7223, 0.5407], ["C", "2i", 0.2434, 0.6402, 0.9453], ["C", "2i", 0.2708, 0.0999, 0.0268], ["C", "2i", 0.2718, 0.7893, 0.6151], ["C", "2i", 0.4533, 0.7391, 0.2387], ["H", "2i", 0.1481, 0.8037, 0.0347], ["H", "2i", 0.1904, 0.4396, 0.7034], ["H", "2i", 0.2068, 0.0062, 0.3312], ["H", "2i", 0.2611, 0.3009, 0.5771], ["H", "2i", 0.2489, 0.0908, 0.9347], ["H", "2i", 0.246, 0.0073, 0.0907], ["H", "2i", 0.2968, 0.4858, 0.8474], ["H", "2i", 0.329, 0.1282, 0.4634], ["H", "2i", 0.3172, 0.6453, 0.5057], ["H", "2i", 0.3432, 0.2694, 0.1556], ["H", "2i", 0.2863, 0.7812, 0.2609], ["H", "2i", 0.4087, 0.6144, 0.9734], ["H", "2i", 0.4356, 0.1047, 0.0366], ["H", "2i", 0.4368, 0.7637, 0.643], ["H", "2i", 0.4653, 0.7331, 0.1428], ["H", "2i", 0.4484, 0.1933, 0.7508], ["H", "2i", 0.4363, 0.5525, 0.3098], ["O", "2i", 0.0635, 0.0492, 0.7701], ["O", "2i", 0.3143, 0.4524, 0.2514], ["O", "2i", 0.3919, 0.9519, 0.7352], ["O", "2i", 0.469, 0.3896, 0.6815], ["N", "2i", 0.0266, 0.4481, 0.7019], ["N", "2i", 0.0491, 0.6122, 0.3716], ["N", "2i", 0.197, 0.9674, 0.7265]], "relaxed_in": "r²SCAN+rVV10", "starting_structure": "a measured one from the Crystallography Open Database"}, "ground_state": {"method": "r²SCAN+rVV10", "program": "our DFT code", "energy_above_hull_meV_per_atom": 289, "magnetic_order": "none"}, "notes_on_the_results": {"notes": ["The band edges are HSE06's, by our DFT code, 2.6 eV apart. Aligned by the mean electrostatic potential, HSE06's valence-band top lies 0.31 eV below r²SCAN+rVV10's, and its conduction-band bottom 0.38 eV above r²SCAN+rVV10's, whose gap is 1.91 eV with the supercell's settings. Unless it is said below, a deep level stays put while those edges move, so its depth changes by that edge's shift.", "The defect's levels aren't settled, since at a charge of +3 and +2 the whole cell rearranged. Started from the same rearrangement, the perfect supercell gains nothing that matters in PBEsol, so the rearrangement is the defect's own, and reaches too far for this cell.", "The study goes on without counting those runs of the defect, so none of the numbers below is settled. That leaves no calculated state at a charge of +3 and +2, though one there may be stable. It may lie far lower, so any formation energy below may be far too high, and any charge beyond those that were calculated is a guess. As the Fermi level rises through the gap, the defect's charge goes from +1 to 0. (+1/0) lies 0.86 eV above the valence-band top and 1.73 eV below the conduction-band bottom.", "At a charge of +1, its nearest C (at first 1.29 Å away) moves by under 0.05 Å on average, and its nearest N (at first 1.35 Å away) moves about 0.05 Å outwards, and one C and one N have formed a bond of 1.32 Å. At a charge of 0, with one unpaired electron, its nearest C (at first 1.29 Å away) moves about 0.05 Å inwards, and its nearest N (at first 1.35 Å away) moves about 0.1 Å inwards, and one C and one N have formed a bond of 1.37 Å.", "Formation energy, not settled: −0.20 eV with the Fermi level in mid-gap (−1.06 eV at the valence-band top and −0.20 eV at the conduction-band bottom), with a chemical potential, counted from the element at 0 K, of −0.56 eV for N, in equilibrium with elemental C, solid H₂O from the Materials Project, solid NH₃·H₂O and solid CH₄ from the Materials Project. By these energies the crystal can't form from H₂, N₂ and O₂ at 1000 K and 1 bar (−0.71 eV for H, −1.03 eV for N and −1.10 eV for O), so, of the growths that its competing phases allow, the one that needs the least of those gases is taken, whether or not it is the best. Where the energy is below zero, the defect would form until it had moved the Fermi level. These energies put the crystal 289 meV per atom above its competing phases of other formulas, so it is taken as level with them, which narrows the chemical potentials' range or fixes them.", "At a charge of +1 the defect can capture an electron from the conduction-band bottom, which frees 1.73 eV. Its luminescence isn't settled, since its levels aren't, so these numbers are only for information. The atoms then move, by 2.4 amu^½ Å in mass-weighted distance, and give 0.34 eV to phonons, so the emission peaks at 1.40 eV. Of that relaxation, 0.08 eV is the correction for the cell's size, mostly for the ions' polarisation beyond it. The motion and its forces are only those within the cell. By the forces that set off that motion, the phonons' mean energy is 147 meV, and so the Huang–Rhys factor is 2.3. That makes the band 0.52 eV wide at half its height in the cold, and 0.53 eV at 300 K. The two states' parabolas cross 1.5 eV up, which is the classical barrier to capture without light. Any error in HSE06's gap passes into these energies.", "At a charge of +3, +2, +1 and 0 at least one starting structure didn't settle, or rearranged the whole cell, and is left out.", "The remaining notes are on the crystal's structure and ground state.", "Its volume ends 9% smaller than in the measured structure from which it began. The calculation leaves out thermal and zero-point expansion.", "In our tests on crystals of molecules, so narrow a gap in r²SCAN+rVV10 was typically 25 to 40% narrower than HSE06's, which may itself be too narrow."]}, "run_times": {"this_property": ["Our DFT code, r²SCAN single point, 2 runs (80 atoms): 12 s (16 k-points) and 54 s (72 k-points) on 16 vCPUs (Intel Xeon).", "Our DFT code, r²SCAN single point with band energies, 4 runs (80 atoms): from 9 s (16 k-points, bands at 15 k-points) to 22 s (16 k-points, bands at 89 k-points) on 16 vCPUs (AMD EPYC), summing to 61 s.", "Our DFT code, HSE06 single point with band energies (80 atoms, 12 k-points, bands at 2 k-points): 3.6 min on 32 vCPUs (Intel Xeon).", "Our DFT code, r²SCAN DFPT Γ-point phonons, permittivity and Born charges with their ground state (80 atoms, 24 k-points, further k-points of its own for the field's response): 4.1 min on 16 vCPUs (AMD EPYC).", "pydefect, finite-size charge corrections, 16 runs: 2 to 4 s each on 4 vCPUs (AMD EPYC), summing to 46 s.", "Its runs, timed or not, include those on the perfect crystal, and any on an element, but not those behind its hull of competing phases."]}}